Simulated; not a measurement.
{"formula": "TlHgAsS3", "space_group": "Cmce", "property": "surface energy and band edges", "of": {"face": "(1 1 1)", "termination": "S, with TlS at 0.10 Å beneath it as cut"}, "method": {"name": "r²SCAN+rVV10 on a slab, with HSE06 for the band edges that are marked so", "program": "dft", "known_error": "In our tests on ten faces, ionisation energies were on average 0.4 eV off in HSE06 and 0.8 in r²SCAN, and up to 1.1 and 1.7 too low (MgO), and seven faces' affinities 0.3 and 0.4 eV off on average, and up to 0.9 and 1.2; the surface energy is untested."}, "notes": ["The slab is bare and stoichiometric. A learned potential (PET-OMat) chose its cut and starting positions, from which r²SCAN+rVV10 relaxed it, with its middle held. A reconstruction may have been missed.", "The remaining notes are on the crystal's structure and ground state.", "The gap in r²SCAN+rVV10 is typically 20 to 30% too narrow, by our tests."], "caution": "Some of these results are doubtful; see the notes after them.", "values": {"surface_energy_J_per_m2": 0.35, "ionisation_energy_eV": 5.53, "electron_affinity_eV": 4.0, "ionisation_energy_hse06_eV": 5.77, "electron_affinity_hse06_eV": 3.7, "gap_at_face_eV": 1.52, "tensile_surface_stress_averaged_over_directions_N_per_m": 0.1, "outer_atoms_move_out_from_slab_middle_A": {"S": 0.03}}, "structure": {"cell": {"a": 8.156, "b": 9.096, "c": 16.223}, "sites": [["Tl", "8f", 0, 0.1627, 0.0498], ["Hg", "8e", 0.25, 0.3313, 0.25], ["As", "8f", 0, 0.0768, 0.3917], ["S", "8f", 0, 0.1403, 0.2591], ["S", "16g", 0.2191, 0.0774, 0.606]], "relaxed_in": "r²SCAN+rVV10", "starting_structure": "a measured one from the Crystallography Open Database", "slab": {"atoms": 72, "thickness_A": 17.1, "surface_cell": {"a": 6.11, "b": 17.33, "gamma": 87.8}}}, "ground_state": {"method": "r²SCAN+rVV10", "program": "dft", "energy_above_hull_meV_per_atom": 1, "magnetic_order": "none"}, "notes_on_the_results": {"notes": ["Relaxing moves Hg atoms by up to 1.0 Å, so the values are of a face that has rearranged, and may no longer end as it was cut.", "The cut breaks 9.5 Tl–S (3.29 to 3.50 Å) and 3.8 Hg–S (2.49 to 2.68 Å) bonds per nm², besides 1.9 Tl–Tl (3.37 Å) contacts, for the two new faces together.", "The values leave out spin–orbit coupling, which takes the crystal's gap from 1.52 to 1.49 eV, and can move both band edges.", "Another cut of this face gives 0.47 J/m².", "The remaining notes are on the crystal's structure and ground state.", "Learned potentials relaxed some other structures of this formula and put them higher, and DFT didn't calculate them, so one may still be lower."]}, "run_times": {"this_property": ["The learned potential PET-OMat, first guess at the structure, which DFT may not use (24 atoms): 18 s on 4 vCPUs (AMD EPYC).", "The learned potential PET-OMat, screening and relaxations of candidate slabs, 3 runs (at most 128 atoms): from 1.8 min (1 face) to 10 min (13 faces) on 16 vCPUs, summing to 14 min.", "r²SCAN+rVV10 relaxation in a fixed cell, 8 runs (cell with vacuum): from 10 s (24 atoms, 9 k-points, 5 steps) to 64 s (72 atoms, 3 k-points, 7 steps) on 16 vCPUs, summing to 4.9 min.", "r²SCAN+rVV10 single point, 4 runs (24 atoms): from 20 s (16 k-points, cell with vacuum) to 45 s (32 k-points) on 4 vCPUs, summing to 1.9 min.", "r²SCAN+rVV10 single point, 11 runs: from 9 s (24 atoms, 40 k-points) to 71 s (72 atoms, 8 k-points, cell with vacuum) on 16 vCPUs, summing to 6.1 min.", "r²SCAN+rVV10 single point with band energies, 4 runs (cell with vacuum): from 50 s (48 atoms, 16 k-points, bands at 13 k-points) to 2.4 min (72 atoms, 8 k-points, bands at 17 k-points) on 16 vCPUs, summing to 6.5 min.", "r²SCAN+rVV10 single point with band energies (24 atoms, 16 k-points, bands at 1 k-point): 40 s on 4 vCPUs (Intel Xeon).", "HSE06 single point with band energies (24 atoms, 16 k-points, bands at 5 k-points): 51 s on 32 vCPUs (Intel Xeon).", "HSE06 single point, 4 runs (cell with vacuum): from 16 s (24 atoms, 4 k-points) to 56 s (48 atoms, 2 k-points) on 16 vCPUs (AMD EPYC), summing to 2.9 min.", "Together these used 9.8 vCPU-hours.", "These runs were for 4 cuts of its faces together."]}}